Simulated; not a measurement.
{"film": "amorphous In–Zn oxide (In:Zn = 5:1)", "defect": "two H in an oxygen vacancy", "method": "Plane-wave PAW DFT in VASP 6.6.1, with the potentials In_d, Ga_d_GW, Zn, O and H, at 450 eV, in a periodic amorphous cell of about 72 metal atoms, made self-consistent at the one k-point (¼, ¼, ¼). Each run begins with a rough one in PBEsol, which in a charged cell gives a BRMIX warning, as it starts from neutral atoms. Every run is a single point at a structure that r²SCAN relaxed in our DFT code, in a cell that a learned potential had quenched. A defect's structure is a minimum from a search about one site. It needn't be the lowest there, nor its charge the stable one. The cell has one defect for about 100 O, and a uniform background cancels any charge. Its O are matched to the perfect film's by the least movement, which also names any vacant site, and a distance from the defect is from the nearest of that site and its H. r²SCAN and LAK are meta-GGAs, and HSE06 is a screened hybrid. A shift is a core electron's binding energy, as XPS sees it, less its element's mean in the perfect cell. An initial-state shift has no hole, and is that of the depth of r²SCAN's 1s level, for the metals too. A shift with the hole comes from the cost in total energy of taking an electron from one atom's O 1s, In 3d, Ga 2p or Zn 2p shell and out of the cell, while the valence electrons relax, without spin, and the atoms and the other core electrons are held. That cost less the 1s level's depth is set against its mean over eight O, or two atoms of that metal, drawn at random from the perfect cell, and the difference is added to the initial-state shift. A defect's cell is aligned with the perfect one on the levels of the half of the atoms that lie furthest from the defect. The atoms described are any hydroxyl's O, the nearest metal to any H on metal and, where electrons are trapped, the nearby metal or pair of metals whose spheres gain most s electrons in r²SCAN. Beside an H, those must also match the metals that hold the electrons in our DFT code. If that leaves no O or no metal, the most changed one is added, which is that within 4 Å whose 1s level the defect moves most, up or down. In, Ga and Zn count as bonded to O within 2.65, 2.35 and 2.5 Å, and to H within 2.45, 2.2 and 2.25, and H to O within 1.3.", "film's_making": "The film is modelled by 7 cubic, periodic and stoichiometric cells of 174 atoms, with no surface and no hydrogen of their own. A learned potential cooled each from a melt, at 30 K/ps from 1,900 to 700 K, at no pressure. Most compositions were cooled more slowly, but those like this one then tend to crystallise. 1 more of this film's cells was dropped for beginning to crystallise. r²SCAN relaxed the cells to zero pressure, though a cube keeps a shear stress of about 1 GPa, and aged them: it put a vacancy (neutral, and +2) or a proton at each O, or a hydride beside each metal atom, relaxed, undid that and relaxed again, and kept any form that was over 0.04 eV lower with no O–O or metal–metal bond. A wider search can still find lower ones. A sputtered or ALD film isn't made so, and its structure may differ.", "known_errors": "An initial-state shift can have the wrong sign beside a defect: in our first 450 or so defects, r²SCAN's hole added 0.4 to 1.0 eV at a hydroxyl, and took 0.3 to 1.0 eV from a metal with trapped electrons, 0.2 ± 0.1 from a hydride's metal and 0.1 ± 0.2 from an O beside a vacancy. Beside a charged defect that was alone, with no free carriers, the shifts would be roughly 0.2 eV higher for each positive charge and lower for each negative one, which can be 100% of them, and that isn't added. The few drawn atoms leave the zero of the shifts with a hole unsure by about 0.04 eV, or 8% of a shift of 0.5 eV. In five defects' cells, a cutoff of 600 eV or four k-points moved r²SCAN's shifts by at most 0.01 eV, or 2% of their mean size. Between gases, such shifts were within about 5% of those of PySCF with all electrons, though each metal had only two or three gases. No larger cell was tried, and no second code has repeated a film.", "lab_check": "Against hydroxyls' measured O 1s shifts in eight crystalline hydroxides and oxyhydroxides, r²SCAN's were 14% (0.16 eV) off on average, mostly too small, which passes our bar of 25%. LAK's and HSE06's were 12% off. In amorphous InGaZnO₄, ZnGa₂O₄ and ZnAl₂O₄, seven separations of O 1s from a metal's line, less the same in that metal's own oxide, were 92% (0.23 eV) off in r²SCAN, which misses that bar, though the sources themselves scatter by 0.1 to 0.3 eV. The shifts of metal–metal bonds in GaSe and InSe had the right sign and were 33% too small, but are too few for a test. No shift at a vacancy or a hydride was checked.", "series": "XPS shifts: pairs of H in oxygen vacancies in amorphous In–Zn oxide (In:Zn = 5:1)", "cell": {"name": "cell 2, site 81", "atoms_with_no_defect": "In60 Zn12 O102", "side_Å": 13.31, "film's_density_g/cm³": 6.63}, "charge": "+2", "hydrogen_is": "one H on metal and a hydroxyl", "metals_about_the_vacant_site_in_the_perfect_film": "In3", "atoms_within_4_Å_of_the_defect_or_described_below,_by_their_numbers_in_this_cell,_xyz_in_Å": "the vacant site: -0.11 0.33 -0.16; H 173: 0.00 0.00 0.00; H 174: -1.75 2.08 -2.47; O 96: -2.47 1.41 -2.37; O 137: -0.83 3.60 -2.90; In 57: -0.68 -0.31 1.77; In 30: 1.19 -0.79 -1.35; In 45: 1.40 1.81 0.69; In 23: -4.11 2.87 -1.87; In 2: -1.70 -0.07 -3.87; In 17: -0.66 3.87 -0.84; O 151: -0.52 2.71 0.95; O 152: 2.64 0.27 -0.26; O 131: -2.47 -1.00 0.83; O 157: -2.70 3.66 -0.36; O 134: 0.96 0.84 2.51; O 119: 0.31 -0.08 -3.06; O 92: 0.91 -2.79 -0.79; O 88: -3.55 4.41 -3.27; In 0: -1.80 4.60 -4.48; O 144: 1.42 3.06 -1.19; In 47: -3.30 -0.42 -0.96; Zn 69: 1.08 3.79 -3.03; O 159: -1.15 1.25 -5.68; O 140: -2.01 -1.50 -2.27; O 98: -0.52 -2.19 2.56; O 162: -4.23 1.36 -0.18; O 142: -3.61 0.10 -4.68; In 4: 0.71 -3.23 1.25; O 110: -1.89 0.98 2.84; In 40: -3.02 2.42 1.54; O 85: 2.49 -2.38 2.03", "about_this_form": ["The film doesn't go back once this defect is undone, so its changes include a lasting rearrangement."], "atoms": [{"line": "O 1s of atom 96", "is": "a hydroxyl's O", "neighbours_(and_how_many_O_each_metal_has)": "In at 2.25 Å (6 O), In at 2.25 Å (6 O), In at 2.45 Å (5 O); H at 0.987 Å", "from_the_defect_Å": 0.99, "in_the_perfect_film": "In at 2.16 Å (5 O), In at 2.17 Å (5 O), In at 2.24 Å (6 O), In at 2.29 Å (6 O)", "moved_from_there_Å": 0.3, "initial-state_shift_in_r²SCAN_eV": 0.55, "of_which_the_change_from_the_perfect_film_eV": 0.47, "shift_with_the_hole_eV": {"r²SCAN": 1.23, "LAK": 1.39, "HSE06": 1.22}}, {"line": "In 3d of atom 57", "is": "the nearest metal to an H on metal", "neighbours": "O at 2.05, 2.06, 2.13 and 2.14 Å; H at 1.92 Å; nearest metal Zn at 3.06 Å", "from_the_defect_Å": 1.92, "in_the_perfect_film": "O at 2.06, 2.09, 2.10, 2.14 and 2.16 Å; nearest metal Zn at 3.06 Å", "moved_from_there_Å": 0.12, "initial-state_shift_in_r²SCAN_eV": 0.28, "of_which_the_change_from_the_perfect_film_eV": 0.42, "shift_with_the_hole_eV": {"r²SCAN": 0.13, "LAK": 0.1, "HSE06": 0.15}}], "other_atoms_within_4_Å": {"columns": "the atom (and its neighbours), its distance from the defect in Å, its initial-state shift in r²SCAN, and the change in that from the perfect film, in eV", "rows": ["O 137 (In2Zn) 1.83 0.08 0.60", "In 30 (4 O and 1 H, was 5 O) 1.97 0.59 0.57", "In 45 (5 O and 1 H, was 6 O) 2.28 0.25 0.38", "In 23 (6 O) 2.56 -0.27 -0.10", "In 2 (6 O) 2.57 -0.42 -0.04", "In 17 (5 O) 2.65 0.12 0.00", "O 151 (In4) 2.66 0.03 0.14", "O 152 (In3Zn) 2.66 0.70 0.39", "O 131 (In3) 2.79 0.07 0.13", "O 157 (In4) 2.80 0.14 0.28", "O 134 (In3Zn) 2.82 0.10 0.13", "O 119 (In3Zn) 2.95 0.29 0.14", "O 92 (In4) 3.04 0.67 0.05", "O 88 (In3) 3.05 -0.59 -0.09", "In 0 (5 O) 3.23 -0.04 0.10", "O 144 (In3Zn) 3.29 0.25 0.26", "In 47 (5 O) 3.30 0.33 0.27", "Zn 69 (4 O) 3.36 0.21 0.19", "O 159 (In4) 3.37 0.04 0.07", "O 140 (In3Zn) 3.38 -0.38 0.12", "O 98 (In4, was In3) 3.41 0.07 0.06", "O 162 (In4) 3.45 0.43 0.15", "O 142 (In3) 3.50 -0.60 -0.12", "In 4 (5 O) 3.53 0.16 0.05", "O 110 (In3Zn) 3.55 0.33 -0.05", "In 40 (7 O, was 6 O) 3.97 0.65 0.07", "O 85 (In3Zn) 4.00 0.22 0.03"]}, "initial-state_shifts_in_r²SCAN_of_the_cell's_100_O_other_than_a_hydroxyl's": {"mean_change_from_the_perfect_film_of_the_17_within_4_Å_eV": 0.14, "greatest_eV": {"here": 0.74, "at_the_same_sites_in_the_perfect_film": 0.62}, "number_over_+0.8_eV": {"here": 0, "at_the_same_sites_in_the_perfect_film": 0}}, "rough_addition_to_the_shifts_beside_the_defect_if_it_were_alone,_with_no_background_or_free_carriers,_as_a_point_charge_in_the_film's_calculated_static_permittivity_eV": 0.33, "mean_seconds_for_one_hole_on_16_vCPUs,_with_the_last_two_starting_from_r²SCAN's_orbitals": {"the start in PBEsol": 284, "r²SCAN": 392, "LAK": 578, "HSE06": 3069}, "run_times": ["r²SCAN ground state, with core levels and field gradients, in VASP, 2 runs (174 to 175 atoms): 615 to 627 s each on 16 vCPUs (AMD EPYC).", "single points with a core hole in r²SCAN, then LAK, then HSE06, in VASP, 2 runs (175 atoms): 4,246 to 4,404 s each on 16 vCPUs (AMD EPYC).", "LAK ground state, with core levels and field gradients, in VASP (175 atoms): 1,003 s on 16 vCPUs (AMD EPYC).", "HSE06 ground state, with core levels and field gradients, in VASP (175 atoms): 3,892 s on 16 vCPUs (AMD EPYC)."]}